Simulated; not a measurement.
{"formula": "Zr8Ga4CN3", "space_group": "P-3m1", "property": "orbital make-up of the electronic states", "method": {"name": "r²SCAN, with Löwdin's projections of the states", "program": "our DFT code", "known_error": "In our tests on 61 crystals, our DFT code and VASP agreed within 0.05 eV on a centre and 1 point on a share nine times in ten, but another choice of orbitals often changes a share by 10 to 60% of itself, and typically moves a centre by 0.1 eV, or by 0.3 for an early metal's d and 0.7 for a metal's p."}, "notes": ["Our DFT code projects the states on free atoms' orbitals, made orthogonal by Löwdin's method, and our own script averages over energy, so counts and shares are approximate.", "A shell's centre is the mean energy of the middle 80% of its filled states, over all its element's atoms, and its marks are the means around their 10% and 90% points. Its count includes its share of the bonds, so a formally empty shell has one too.", "What a shell has below the lowest energy that is counted, as in the 2s bands of N, O and F, is left out, so its count can be short.", "Energies are from the Fermi level, and states are counted down to −12 eV, or −17 for Ga 4s. A shell may have gaps between its marks, so its centre is a mean and needn't be a level. Weight in a distant band can pull a mark far out, and the centre too.", "Densities of states are of both spins, and are converged to about 5%, except beside narrow peaks and in dips. Those at the Fermi level are averaged over about 0.1 eV, so beside a steep edge they take in its tail.", "The rest of the states lies in shells that aren't named, such as most elements' outer s, or in no orbital, as between the atoms. Most metals' empty p shells aren't projected on, so their neighbours' counts and shares take in part of that weight."], "values": {"filled_shells": {"Zr 4d": {"electrons_per_atom": 2.8, "centre_eV": -2.75, "lower_mark_eV": -6.1, "upper_mark_eV": -0.6}, "Ga 4s": {"electrons_per_atom": 1.2, "centre_eV": -6.08, "lower_mark_eV": -8.2, "upper_mark_eV": -3.4}, "Ga 4p": {"electrons_per_atom": 2.2, "centre_eV": -2.27, "lower_mark_eV": -6.3, "upper_mark_eV": -0.9}, "C 2p": {"electrons_per_atom": 3.2, "centre_eV": -3.18, "lower_mark_eV": -4.3, "upper_mark_eV": -2.0}, "N 2p": {"electrons_per_atom": 4.0, "centre_eV": -5.33, "lower_mark_eV": -6.2, "upper_mark_eV": -4.3}}, "states_at_the_fermi_level_per_eV_per_atom": 0.33, "mean_states_per_eV_per_atom_in_ranges_from_the_fermi_level": {"−1.5 to 0 eV": 0.47, "−0.3 to 0 eV": 0.3, "0 to 0.3 eV": 0.34, "0 to 1.5 eV": 0.43}, "shares_at_the_fermi_level_percent": {"Zr 4d": 79, "Ga 4p": 13, "N 2p": 2, "Ga 4s": 1, "C 2p": 1, "the rest": 4}, "states_at_the_fermi_level_per_eV_per_atom_of_its_element": {"Zr 4d": 0.51, "Ga 4s": 0.011, "Ga 4p": 0.17, "C 2p": 0.034, "N 2p": 0.039}}, "structure": {"cell": {"a": 3.285, "c": 27.959}, "sites": [["Zr", "2d", "1/3", "2/3", 0.0456], ["Zr", "2d", "1/3", "2/3", 0.2067], ["Zr", "2d", "1/3", "2/3", 0.5451], ["Zr", "2d", "1/3", "2/3", 0.7035], ["Ga", "2d", "1/3", "2/3", 0.3757], ["Ga", "2d", "1/3", "2/3", 0.8733], ["C", "1a", 0, 0, 0], ["N", "1b", 0, 0, 0.5], ["N", "2c", 0, 0, 0.2511]], "relaxed_in": "r²SCAN", "starting_structure": "a calculated one, made by putting other elements into a structure from the Materials Project or the Crystallography Open Database and relaxing it with the learned potential PET-OMat"}, "ground_state": {"method": "r²SCAN", "program": "our DFT code", "energy_above_hull_meV_per_atom": 75, "magnetic_order": "none"}, "notes_on_the_results": {"notes": ["Within 1.5 eV of the Fermi level the density of states, per eV and atom and averaged over about 0.1 eV, is highest (0.91) at the lower end of that range. Within 1.5 eV of the Fermi level it is lowest (0.29) at −0.55 eV."]}, "run_times": {"this_property": ["Our DFT code, r²SCAN single point with density of states (16 atoms, 432 k-points, 1,587-point k-mesh for the density of states): 51 s on 16 vCPUs (Intel Xeon)."]}}